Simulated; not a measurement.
{"material": "amorphous SiO₂/largely crystalline HfO₂ with an oxide layer of 75% Tc and 25% Te", "family": "dipole layers between amorphous silica and largely crystalline hafnia", "design": {"dopant": "Te", "codopant": "Tc", "share": 75}, "added_cations_1e14_per_cm2": {"Tc": 5.44, "Te": 1.81}, "method": "Learned potentials made this structure. NEP89 quenched the two films, and PET-MAD relaxed them, and then, with every mass set to 25 u, melted the middle of the stack at 5000 K, held it at 3200 K for 4.5 ps, cooled it to 1400 K in 9 ps and then to 100 K, and relaxed it. r²SCAN at 500 eV (PAW, Γ point, dipole correction) then relaxed it for up to 12 steps, towards 0.12 eV/Å. Atoms tagged 0 stayed where the potentials put them, and those tagged 2 moved as one body. The undoped stacks' and crystalline oxides' values were calculated beforehand in the DFT code, with the same PAW files. A threshold shift is the vacuum step of a blank, which is the same stack with a layer of HfO₂, less this stack's. In trials with Tc alone, no chain of bonds joined the silica to the hafnia in 8 of 11 cells. The shift of such a cell is that of two separate faces with the oxide between them, and not of a bonded gate stack.", "check_against_measurements": "This method missed its check: for six elements, differences between mean shifts were 0.32 V off, where 0.25 was allowed and predicting no change gives 0.44. That supports a large change's direction, and not its size. The other quantities are unchecked. No measured shift was compared for Tc. No measured shift was compared for Te.", "limits": "There is no silicon channel, gate metal or fixed charge, and the layer was put at the interface by hand. The potentials have no explicit long-range electrostatics. PET-MAD's energies favour large dipoles more than r²SCAN's do, so it probably exaggerates differences between layers. The slab's free faces can set its gap. The melt's height is fixed by an assumed volume for each oxide, which the added thickness mostly repeats.", "note": "This is one small glass. Its step scatters from glass to glass by 0.6 to 1.2 V, depending on the layer, so only the mean of many is a prediction. A state's shares are as the DFT code divides it among the atoms, and another division would give other shares.", "zero_of_the_shifts": "The blank only adds HfO₂ to HfO₂, which should shift nothing, yet its vacuum step lies 0.26 ± 0.05 V from that of the stack with no layer, for an unknown cause. So the zero of these shifts is unsure by about that much, and those from the blank were mostly more negative than the measured ones.", "left_out_of_the_mean_because": "the gap was under 0.2 eV", "r2SCAN": {"vacuum_step_hafnia_less_silica_eV": -2.373, "slab_gap_eV": 0.016, "highest_filled_state_shares": {"Si": 0.04, "O": 0.96, "Hf": 0.0, "Tc": 0.0, "Te": 0.0}, "lowest_empty_state_shares": {"Si": 0.0, "O": 0.4, "Hf": 0.04, "Tc": 0.57, "Te": 0.0}, "threshold_shift_V": 0.507, "largest_force_left_eV_per_angstrom": 0.088, "dopants": {"Tc": {"effective_coordination_number": 4.14, "oxygen_bond_angstrom": 1.75, "share_of_its_oxygens_on_Si": 0.18, "share_of_its_oxygens_on_Hf": 0.36}, "Te": {"effective_coordination_number": 3.45, "oxygen_bond_angstrom": 1.94, "share_of_its_oxygens_on_Si": 0.14, "share_of_its_oxygens_on_Hf": 0.86}}, "Si_O_Si_bridges": 43, "oxygens_on_one_Si": 10, "O_O_bonds": 0}, "structure_from_the_learned_potentials": {"cell_angstrom": [10.5, 10.5, 32.0], "elements": "Si O O O O Si O Si O O O O O O O O Si O O O O Si Si O Si Si Si Si O O O O O O O O O Si O O O Si Si O O O Si O Si Si Si Si O O Si O O O O O O O Si Si O O Si Si O Si O O O O O O O Hf O O O O O O Hf Hf Hf Hf Hf Hf Hf O O Hf Hf Hf Hf Hf Hf Hf Hf Hf Hf O O O O O Hf O O O Hf O O Hf O O O O O O O O O O O O O Hf O O Hf O O O O O Hf O O O O O O O O O O O O O O O O O O O Tc Tc O O Te Tc O O O Tc O O O Te O Tc O O Tc", "tags": "000001100110010111111111100010001000000110111110011101001001010011111110221112121112121112222121111112212212211121221112221222122211222211122112111111111111111111111111111111111", "positions_angstrom": [[9.438, 1.567, 7.488], [3.667, 6.087, 7.647], [10.252, 8.343, 5.868], [7.912, 2.169, 7.641], [0.241, 3.894, 8.769], [10.254, 9.203, 12.051], [3.253, 3.495, 20.762], [0.986, 3.529, 7.396], [6.335, 0.138, 7.402], [7.484, 7.616, 10.268], [4.509, 9.693, 11.882], [3.45, 8.221, 9.171], [4.907, 9.695, 5.511], [1.217, 2.137, 10.795], [9.073, 8.654, 8.367], [5.281, 9.934, 19.245], [2.496, 2.563, 11.636], [7.946, 2.729, 10.806], [1.022, 5.868, 12.965], [6.248, 1.194, 11.924], [3.085, 7.347, 11.504], [6.355, 6.634, 10.845], [2.295, 2.151, 17.265], [9.657, 3.725, 15.626], [10.444, 5.138, 9.782], [6.342, 1.71, 7.758], [2.511, 9.424, 8.581], [1.383, 8.343, 6.071], [1.288, 8.986, 12.58], [2.467, 2.821, 7.518], [5.47, 8.047, 7.451], [5.261, 2.635, 6.942], [1.458, 5.733, 16.317], [9.355, 0.16, 6.707], [1.267, 4.969, 6.722], [10.402, 2.577, 6.632], [9.43, 6.233, 9.108], [3.481, 10.419, 5.922], [10.253, 1.352, 8.882], [1.733, 10.272, 9.699], [5.292, 6.423, 9.638], [2.72, 5.62, 6.401], [4.752, 0.764, 12.227], [9.634, 4.632, 11.105], [5.978, 1.85, 9.337], [5.59, 7.314, 12.139], [2.918, 1.527, 14.329], [7.583, 8.795, 6.122], [6.082, 9.27, 6.587], [7.058, 1.387, 10.5], [4.241, 8.186, 12.362], [8.975, 7.703, 9.652], [2.229, 6.995, 5.637], [10.22, 0.165, 11.37], [9.071, 9.065, 6.778], [2.196, 9.582, 5.352], [2.144, 0.122, 14.455], [1.453, 8.596, 7.677], [3.56, 4.339, 5.734], [9.935, 8.127, 10.893], [3.37, 10.364, 7.563], [1.308, 5.818, 10.327], [4.518, 7.212, 8.46], [3.714, 2.834, 6.421], [2.483, 9.321, 19.104], [2.856, 2.272, 15.76], [2.058, 9.074, 14.001], [8.172, 4.121, 11.531], [4.405, 1.151, 13.783], [0.559, 0.818, 10.149], [7.852, 0.1, 10.07], [3.457, 1.497, 5.491], [0.287, 9.71, 24.621], [3.791, 1.936, 24.829], [5.547, 0.592, 22.608], [9.086, 0.575, 22.641], [7.32, 0.77, 20.908], [7.29, 0.463, 26.21], [7.429, 5.534, 17.812], [7.286, 9.709, 24.623], [7.354, 6.056, 21.035], [5.464, 3.239, 22.778], [2.064, 3.326, 23.023], [5.538, 6.87, 26.641], [7.327, 4.685, 22.518], [3.789, 0.462, 26.209], [3.158, 4.802, 19.179], [7.342, 9.893, 22.511], [1.901, 7.327, 21.06], [2.038, 8.301, 25.106], [9.038, 3.054, 25.125], [9.036, 4.428, 26.595], [2.039, 1.613, 26.645], [9.697, 8.734, 15.293], [5.538, 8.3, 25.105], [0.312, 9.898, 22.511], [9.149, 1.973, 21.13], [1.992, 1.965, 21.459], [5.612, 7.249, 21.354], [3.795, 4.683, 22.449], [3.715, 9.875, 22.485], [7.287, 5.72, 26.22], [3.787, 5.72, 26.22], [5.549, 8.607, 22.982], [9.037, 6.869, 26.641], [5.536, 9.674, 26.573], [4.653, 5.066, 17.822], [2.036, 4.428, 26.594], [5.539, 3.052, 25.126], [1.995, 0.585, 22.942], [5.73, 7.335, 19.092], [1.986, 8.568, 22.939], [0.288, 5.719, 26.219], [0.969, 1.197, 17.287], [3.786, 4.46, 24.64], [0.289, 0.463, 26.209], [0.348, 7.816, 17.75], [10.032, 5.195, 18.18], [3.534, 0.743, 20.962], [0.287, 4.461, 24.639], [5.538, 4.428, 26.594], [7.288, 4.462, 24.639], [2.101, 5.831, 22.456], [0.288, 1.938, 24.83], [9.041, 9.673, 26.574], [2.037, 6.869, 26.639], [9.289, 6.832, 15.795], [3.788, 7.184, 24.824], [0.287, 7.183, 24.822], [9.038, 8.299, 25.106], [4.265, 5.746, 20.719], [9.054, 3.324, 22.952], [2.04, 3.052, 25.126], [9.039, 1.612, 26.647], [7.288, 7.183, 24.823], [7.29, 1.938, 24.831], [9.064, 1.4, 14.302], [0.08, 6.1, 21.046], [0.246, 4.673, 22.509], [5.541, 1.612, 26.648], [2.039, 9.675, 26.574], [7.369, 3.235, 21.032], [9.168, 1.514, 19.008], [3.783, 9.708, 24.621], [3.778, 8.306, 21.162], [2.076, 6.362, 19.315], [5.544, 5.815, 22.848], [2.116, 3.511, 18.052], [8.189, 3.917, 13.167], [7.319, 8.488, 21.138], [4.039, 9.41, 16.889], [3.514, 8.344, 13.83], [9.318, 10.097, 16.727], [7.072, 2.816, 15.55], [3.719, 1.583, 11.288], [7.003, 5.218, 11.275], [9.001, 5.882, 22.776], [5.884, 7.19, 16.308], [8.503, 2.942, 14.677], [0.051, 6.3, 17.035], [8.893, 7.36, 19.568], [2.84, 4.08, 11.216], [5.774, 1.94, 21.185], [9.025, 7.242, 21.215], [3.564, 5.431, 13.148], [2.202, 2.492, 13.242], [0.291, 3.271, 21.05], [3.827, 10.099, 18.403], [9.071, 8.505, 22.913], [0.428, 0.748, 20.892], [9.329, 9.061, 13.398], [10.226, 0.141, 18.333], [1.092, 8.444, 15.135], [2.369, 5.732, 11.984], [3.493, 1.371, 18.118], [0.222, 8.518, 21.005], [5.945, 6.297, 17.727]]}, "structure_after_r2SCAN": {"cell_angstrom": [10.5, 10.5, 32.0], "elements": "Si O O O O Si O Si O O O O O O O O Si O O O O Si Si O Si Si Si Si O O O O O O O O O Si O O O Si Si O O O Si O Si Si Si Si O O Si O O O O O O O Si Si O O Si Si O Si O O O O O O O Hf O O O O O O Hf Hf Hf Hf Hf Hf Hf O O Hf Hf Hf Hf Hf Hf Hf Hf Hf Hf O O O O O Hf O O O Hf O O Hf O O O O O O O O O O O O O Hf O O Hf O O O O O Hf O O O O O O O O O O O O O O O O O O O Tc Tc O O Te Tc O O O Tc O O O Te O Tc O O Tc", "tags": "000001100110010111111111100010001000000110111110011101001001010011111110221112121112121112222121111112212212211121221112221222122211222211122112111111111111111111111111111111111", "positions_angstrom": [[9.438, 1.567, 7.488], [3.667, 6.087, 7.647], [10.252, 8.343, 5.868], [7.912, 2.169, 7.641], [0.241, 3.894, 8.769], [10.29, 9.145, 12.013], [3.646, 2.935, 20.67], [0.986, 3.529, 7.396], [6.335, 0.138, 7.402], [7.518, 7.632, 10.298], [4.518, 9.617, 11.766], [3.45, 8.221, 9.171], [4.907, 9.695, 5.511], [1.194, 2.068, 10.875], [9.073, 8.654, 8.367], [5.469, 9.358, 19.13], [2.509, 2.506, 11.656], [7.952, 2.721, 10.838], [0.989, 5.888, 12.918], [6.274, 1.107, 11.887], [3.124, 7.278, 11.469], [6.389, 6.628, 10.83], [2.452, 1.69, 17.232], [10.033, 3.668, 15.395], [10.45, 5.139, 9.769], [6.342, 1.71, 7.758], [2.511, 9.424, 8.581], [1.383, 8.343, 6.071], [1.335, 8.996, 12.523], [2.467, 2.821, 7.518], [5.47, 8.047, 7.451], [5.261, 2.635, 6.942], [1.773, 5.335, 16.059], [9.355, 0.16, 6.707], [1.267, 4.969, 6.722], [10.402, 2.577, 6.632], [9.43, 6.233, 9.108], [3.481, 10.419, 5.922], [10.253, 1.352, 8.882], [1.723, 10.258, 9.704], [5.324, 6.436, 9.626], [2.72, 5.62, 6.401], [4.771, 0.672, 12.159], [9.661, 4.616, 11.098], [5.979, 1.836, 9.342], [5.631, 7.269, 12.141], [2.997, 1.388, 14.308], [7.583, 8.795, 6.122], [6.082, 9.27, 6.587], [7.069, 1.404, 10.49], [4.269, 8.126, 12.307], [8.993, 7.697, 9.64], [2.229, 6.995, 5.637], [10.151, 0.105, 11.332], [9.071, 9.065, 6.778], [2.196, 9.582, 5.352], [2.176, 0.013, 14.479], [1.453, 8.596, 7.677], [3.56, 4.339, 5.734], [9.999, 8.076, 10.852], [3.37, 10.364, 7.563], [1.328, 5.797, 10.304], [4.518, 7.212, 8.46], [3.714, 2.834, 6.421], [2.653, 8.641, 19.208], [3.04, 2.045, 15.781], [2.096, 8.997, 13.95], [8.199, 4.129, 11.525], [4.457, 0.981, 13.732], [0.539, 0.791, 10.15], [7.895, 0.159, 9.964], [3.457, 1.497, 5.491], [0.621, 9.162, 24.469], [4.125, 1.388, 24.677], [5.817, 0.086, 22.433], [9.4, 0.052, 22.537], [7.648, 0.296, 20.823], [7.624, -0.084, 26.058], [7.771, 4.854, 17.778], [7.62, 9.161, 24.47], [7.755, 5.548, 20.906], [5.834, 2.704, 22.648], [2.4, 2.827, 22.878], [5.872, 6.322, 26.488], [7.677, 4.172, 22.394], [4.123, -0.086, 26.056], [3.619, 4.27, 19.065], [7.634, 9.381, 22.371], [2.192, 6.919, 20.825], [2.372, 7.753, 24.953], [9.373, 2.506, 24.973], [9.371, 3.88, 26.442], [2.374, 1.066, 26.493], [9.746, 8.367, 15.195], [5.873, 7.752, 24.953], [0.631, 9.419, 22.377], [9.477, 1.49, 21.047], [2.326, 1.446, 21.304], [5.982, 6.712, 21.185], [4.167, 4.168, 22.302], [4.042, 9.319, 22.323], [7.622, 5.172, 26.068], [4.122, 5.173, 26.067], [5.894, 8.096, 22.828], [9.372, 6.321, 26.488], [5.871, 9.127, 26.42], [4.987, 4.6, 17.576], [2.37, 3.88, 26.442], [5.873, 2.504, 24.974], [2.337, 0.084, 22.807], [6.148, 6.799, 18.923], [2.292, 8.055, 22.743], [0.622, 5.172, 26.066], [1.053, 0.856, 17.145], [4.12, 3.912, 24.488], [0.623, -0.084, 26.056], [0.68, 7.311, 17.641], [10.419, 4.694, 17.951], [3.761, 0.102, 20.74], [0.621, 3.914, 24.486], [5.872, 3.88, 26.442], [7.623, 3.914, 24.487], [2.503, 5.326, 22.182], [0.623, 1.391, 24.678], [9.375, 9.125, 26.421], [2.371, 6.322, 26.486], [9.528, 6.438, 15.675], [4.122, 6.636, 24.671], [0.621, 6.635, 24.67], [9.373, 7.751, 24.953], [4.872, 5.047, 20.526], [9.384, 2.802, 22.808], [2.374, 2.504, 24.973], [9.373, 1.064, 26.495], [7.622, 6.635, 24.67], [7.624, 1.39, 24.679], [9.172, 1.377, 14.169], [0.426, 5.654, 20.894], [0.655, 4.184, 22.365], [5.875, 1.065, 26.495], [2.373, 9.127, 26.421], [7.679, 2.751, 20.888], [9.396, 1.068, 18.931], [4.118, 9.161, 24.468], [4.148, 7.667, 21.061], [2.555, 5.824, 19.215], [5.914, 5.32, 22.735], [2.405, 2.959, 18.171], [8.233, 3.934, 13.171], [7.647, 8.006, 20.974], [4.087, 8.693, 16.938], [3.563, 8.305, 13.776], [9.406, 9.714, 16.654], [7.412, 2.852, 15.656], [3.738, 1.54, 11.272], [7.028, 5.204, 11.25], [9.375, 5.354, 22.639], [6.482, 6.619, 16.154], [8.725, 2.934, 14.612], [0.368, 5.845, 16.823], [9.2, 6.861, 19.421], [2.814, 4.021, 11.22], [6.117, 1.458, 21.036], [9.372, 6.724, 21.068], [3.498, 5.355, 13.166], [2.276, 2.4, 13.274], [0.631, 2.804, 20.929], [3.949, 9.46, 18.418], [9.375, 7.962, 22.757], [0.724, 0.283, 20.775], [9.381, 8.888, 13.354], [10.408, -0.284, 18.187], [1.148, 8.269, 15.045], [2.349, 5.696, 11.97], [3.557, 0.68, 17.979], [0.465, 8.082, 20.843], [6.369, 5.733, 17.576]]}, "run_times": ["melt and quench of 2 cells with the learned potential PET-MAD, 64 runs (177 atoms): 2,347 to 5,969 s each on 4 vCPUs (AMD EPYC, Intel Xeon).", "r²SCAN relaxation, 125 runs (177 atoms): 145 to 1,381 s each on 16 vCPUs (AMD EPYC, Intel Xeon).", "HSE06 single point, 3 runs (177 atoms): 746 to 1,164 s each on 16 vCPUs (AMD EPYC)."]}